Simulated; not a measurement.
{"formula": "TlDyIn2Cl6", "space_group": "R3", "property": "refractive index and optical absorption", "method": {"name": "r²SCAN+rVV10 by independent particles, moved to HSE06's gap, without excitons, local fields, phonons or spin–orbit coupling", "program": "our DFT code", "known_error": "We have no test with 4f electrons held in the core, and in our tests on 54 other crystals with direct gaps over 1.2 eV, it missed the refractive index measured below the gap by 3% on average."}, "notes": ["If p, d or f levels of Tl form a band edge, spin–orbit coupling mixes them, which can brighten a weak or forbidden transition, though not one that parity forbids. The 4f electrons of Dy are held in the core, so every transition from or to them is missing, and the real crystal can absorb light below these onsets.", "The onsets share the error of HSE06's gap. In our tests on ten halides of Tl or Pb, HSE06 without spin–orbit coupling missed the measured gap by 0.3 eV on average, either way.", "In our tests on five halides of Tl or Pb, HSE06's gap with the coupling was 0.4 to 1.0 eV narrower than the measured one.", "Coordinates of k are in the reciprocal axes of the conventional cell.", "The remaining notes are on the crystal's structure and ground state.", "Dy is calculated as trivalent, with its 4f electrons held in the core, so their moment and levels are left out. Its PAW file is pslibrary's, regenerated with an added f projector that was set by agreement with VASP.", "The gap in r²SCAN+rVV10 is usually too narrow, but the 4f levels that are left out, above all Pr's and Tb's, can really lie inside a wide gap, and make the real one narrower still.", "With spin–orbit coupling a gap in r²SCAN+rVV10 is usually too narrow, so it needn't be nearer the real one than the gap without.", "The ground state's values with spin–orbit coupling are our DFT code's without it, plus the changes that VASP finds in r²SCAN, since our DFT code can't add it with our PAW files that hold 4f electrons in the core."], "caution": "Some of these results are doubtful; see the notes after them.", "structure": {"cell": {"a": 7.967, "c": 16.442}, "sites": [["Tl", "3a", 0, 0, 0], ["Dy", "3a", 0, 0, 0.4684], ["In", "3a", 0, 0, 0.2279], ["In", "3a", 0, 0, 0.748], ["Cl", "9b", 0.0208, 0.4167, 0.2124], ["Cl", "9b", 0.0817, 0.6673, 0.0291]], "relaxed_in": "r²SCAN+rVV10", "starting_structure": "a calculated one from the Alexandria database"}, "values": {"refractive_index_at_long_wavelengths": 2.02, "electronic_permittivity": 4.07, "refractive_index_at_589_nm": 2.1, "refractive_index_at_589_nm_by_polarisation": {"across c": 2.08, "along c": 2.13}, "birefringence_at_long_wavelengths": 0.026, "birefringence_at_589_nm": 0.049, "abbe_number": 16, "onset_of_direct_absorption_at_1_per_μm_eV": 3.88, "onset_above_band_gap_eV": 0.12, "onset_of_direct_absorption_at_10_per_μm_eV": 4.0, "direct_absorption_at_589_nm_per_μm": 0, "efficiency_of_an_ideal_solar_cell_0.5_μm_thick_by_direct_absorption_percent": 0.1}, "ground_state": {"method": "r²SCAN+rVV10", "program": "our DFT code", "energy_above_hull_meV_per_atom": 57, "magnetic_order_without_4f_moments": "none"}, "notes_on_the_results": {"notes": ["Every transition is moved up by 0.51 eV, which makes the least direct gap 3.88 eV, as in HSE06. The band gap in HSE06 is 3.77 eV, and without phonons nothing is absorbed between the two.", "The transition across r²SCAN+rVV10's least direct gap, at a point near k = (0.32, −0.07, 1.44), is weak: its Kane energy 2|p|²/m is 0.83 eV, as a mean over polarisations (0.33 across c and 1.8 along c). The first transition at that point whose mean Kane energy is 1 eV or more lies 1.10 eV higher.", "Up to 11 eV, the mean ε₂, smoothed by 0.1 eV, has peaks of 3.0 at 4.3 eV, 6.8 at 6.8 eV and 2.7 at 9.6 eV.", "Spin–orbit coupling, which is left out, narrows the least direct gap by an estimated 0.16 eV, and may move the onsets by as much.", "The remaining notes are on the crystal's structure and ground state.", "The crystal's relaxation moved far from the starting structure.", "The ground state's band edges weren't searched for again with spin–orbit coupling, so its gap with that may be too wide."]}, "run_times": {"this_property": ["Our DFT code, HSE06 single point with band energies (10 atoms, 3×3×3 k-mesh, bands at 5 k-points): 76 s on 16 vCPUs (Intel Xeon).", "Our DFT code, r²SCAN+rVV10 single point with independent-particle optics (10 atoms, 4×4×4 k-mesh, 105 bands, k·p interpolation between the k-points): 77 s on 4 vCPUs (Intel Xeon).", "Our DFT code, r²SCAN+rVV10 single point with independent-particle optics (10 atoms, 4×4×4 k-mesh, 1 k-point for the optics, 28 empty bands): 49 s on 4 vCPUs (Intel Xeon).", "Together these used 29 vCPU-minutes."]}}